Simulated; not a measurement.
{"formula": "Mn2ZnGa2", "space_group": "C2/m", "property": "orbital make-up of the electronic states", "method": {"name": "r²SCAN, with Löwdin's projections of the states", "program": "our DFT code", "known_error": "In our tests on 61 crystals, our DFT code and VASP agreed within 0.05 eV on a centre and 1 point on a share nine times in ten, but another choice of orbitals often changes a share by 10 to 60% of itself, and typically moves a centre by 0.1 eV, or by 0.3 for an early metal's d and 0.7 for a metal's p."}, "notes": ["Our DFT code projects the states on free atoms' orbitals, made orthogonal by Löwdin's method, and our own script averages over energy, so counts and shares are approximate.", "A shell's centre is the mean energy of the middle 80% of its filled states, over all its element's atoms, and its marks are the means around their 10% and 90% points. Its count includes its share of the bonds, so a formally empty shell has one too.", "In our tests against measurement (in arXiv:1505.05245 and arXiv:2007.11150), r²SCAN put the d states of Zn and Cd 1.6 to 3.2 eV too high.", "Energies are from the Fermi level, and states are counted down to −12 eV, or −17 for Zn 3d, Ga 4s and Ga 4p. A shell may have gaps between its marks, so its centre is a mean and needn't be a level. Weight in a distant band can pull a mark far out, and the centre too.", "Densities of states are of both spins, and are converged to about 5%, except beside narrow peaks and in dips. Those at the Fermi level are averaged over about 0.1 eV, so beside a steep edge they take in its tail.", "The rest of the states lies in shells that aren't named, such as most elements' outer s, or in no orbital, as between the atoms. Most metals' empty p shells aren't projected on, so their neighbours' counts and shares take in part of that weight.", "The remaining notes are on the crystal's structure and ground state.", "r²SCAN can give a metal moments that are too large, or that the real one lacks, and can choose the wrong order.", "r²SCAN's large moments on Mn made several metals' volumes over 5% too large in our tests."], "structure": {"cell": {"a": 4.056, "b": 3.915, "c": 9.83, "beta": 91.05}, "sites": [["Mn", "4i", 0.2465, 0, 0.4093], ["Zn", "2a", 0, 0, 0], ["Ga", "4i", 0.2783, 0, 0.7774]], "relaxed_in": "r²SCAN", "starting_structure": "a calculated one from the Alexandria database"}, "values": {"filled_shells": {"Mn 3d": {"electrons_per_atom": 5.6, "centre_eV": -3.19, "lower_mark_eV": -4.6, "upper_mark_eV": -1.1}, "Zn 3d": {"electrons_per_atom": 10.0, "centre_eV": -7.54, "lower_mark_eV": -7.9, "upper_mark_eV": -7.1}, "Ga 4s": {"electrons_per_atom": 1.3, "centre_eV": -6.6, "lower_mark_eV": -9.9, "upper_mark_eV": -2.0}, "Ga 4p": {"electrons_per_atom": 2.6, "centre_eV": -3.62, "lower_mark_eV": -8.1, "upper_mark_eV": -0.7}}, "states_at_the_fermi_level_per_eV_per_atom": 0.44, "mean_states_per_eV_per_atom_in_ranges_from_the_fermi_level": {"−1.5 to 0 eV": 0.47, "−0.3 to 0 eV": 0.44, "0 to 0.3 eV": 0.59, "0 to 1.5 eV": 0.51}, "shares_at_the_fermi_level_percent": {"Mn 3d": 53, "Ga 4p": 27, "Ga 4s": 5, "the rest": 14}, "states_at_the_fermi_level_per_eV_per_atom_of_its_element": {"Mn 3d": 0.57, "Zn 3d": 0.008, "Ga 4s": 0.059, "Ga 4p": 0.3}}, "ground_state": {"method": "r²SCAN", "program": "our DFT code", "energy_above_hull_meV_per_atom": 145, "magnetic_order": "antiferromagnetic"}, "notes_on_the_results": {"notes": ["Within 1.5 eV of the Fermi level the density of states, per eV and atom and averaged over about 0.1 eV, is highest (0.86) at the upper end of that range. Within 1.5 eV of the Fermi level it is lowest (0.34) at +0.45 eV."]}, "run_times": {"this_property": ["Our DFT code, r²SCAN single point with density of states (10 atoms, 507 k-points, 2,116-point k-mesh for the density of states, spin-polarised): 50 s on 16 vCPUs (AMD EPYC)."]}}